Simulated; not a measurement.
{"capacitor": "A film of polar (Pca2₁) Hf₀.₅Zr₀.₅O₂ (001), 8 cation planes thick, at the polar bulk's lattice, between N-ended TiN(111) electrodes", "model": "It's a periodic stack at 0 K, which starts as one domain with abrupt, coherent interfaces, though the search may move their outermost anions. One slab of the electrode joins the film's top to the next image's bottom, which shorts the capacitor. The cell's area is 79.2 Å², each plane has 6 of the film's cations, and the electrodes are strained onto it. The alloy is one ordered arrangement, with the same composition in every layer, so its gap can differ from a random alloy's. Unless a change is named, the film starts stoichiometric, with each face ending in half of a plane of O, one for each outermost cation. Polarisation is counted from the cubic fluorite's, with every O kept between its two planes of cations.", "method": "Plane-wave PAW DFT in VASP 6.6.1 at 520 eV, with 2 irreducible k-points, Gaussian smearing of 0.15 eV and no spin. For each face the learned potential PET-MAD proposed structures, from a basin-hopping search of the registry and the outermost atoms' places, at one orientation of the electrode. Where it found several low ones, they were ranked by three DFT steps each, in a film of 6 cation planes whose middle was held as in the bulk. The whole stack's atoms and its third cell vector were then relaxed in r²SCAN+rVV10, with PET-MAD proposing the steps. Every other method is a single point on that structure. A barrier is the distance from the Fermi level to the film's band edge, extrapolated to its outermost cations along the straight line of the electrostatic potential at its middle's atoms, whose slope is the field. In a polar (001) fluorite that line is fitted with a tail from each face, which falls to 31% a plane, so its field is the one that the middle would have without the faces' distortions. r²SCAN+rVV10's edges are those of a crystal that repeats the film's middle, on a Γ-centred mesh and without spin–orbit coupling. Each other method's edges are those, moved by its difference from r²SCAN+rVV10 in the bulk. r²SCAN+rVV10, PBEsol, LDA and RPBE, whose gaps are too small, are each self-consistent in the whole stack, as is TASK, whose gap is wider. The values with HSE06's edges keep r²SCAN+rVV10's potential and Fermi level in the stack. The polarisation is the Berry phase of the crystal that repeats the middle, and the displacement field adds the electrons' response to the film's field, by PBEsol's optical permittivity. A layer's offset is null where it lacks a fifth or more of the bulk's anions. A contact is a pair within 1.2 times the sum of its covalent radii, and isn't a bond where anions lie between two metals.", "known_errors": "These ideal interfaces miss our marks against measured ones, which are rough, oxidised and full of defects. Our 52 barriers with HSE06's edges are a mean of 0.6 eV (28%) off, counting three that we couldn't calculate as wholly wrong, and their changes between electrodes 0.47 eV (94%), with 71% of signs right. In GaN the Fermi level always came out too near the valence band, by up to 1.2 eV. In our own tests, HSE06 in the whole stack differed from its edges alone by a mean of 0.15 eV, and by up to 0.7 (25%). An electrode twice as thick moved two stacks' barriers by up to 0.07 eV (3%), and Quantum ESPRESSO matched VASP's PBEsol barriers to a mean of 0.01 eV (under 1%). The barriers' changes on switching also miss our mark. Eight are a mean of 0.7 eV (130%) from measured ones, which is worse than guessing no change. SrRuO₃'s screening length on BaTiO₃ is 2.1 and 3.4 times two measured ones. An electrode twice as thick moved two stacks' changes by 0.05 eV (14 and 10%). Faces of nearly the same energy can have very different barriers, and the search can miss a lower one. Between HfO₂, Hf₀.₅Zr₀.₅O₂ and ZrO₂ on one electrode, beyond the usual shift between those films, 30% of the barriers differed by over 0.25 eV (14% of their mean), and the worst by 2.5 eV, which can reverse the change on switching. So such a difference may come from the face that was found, and not from the film or electrode.", "numerical_checks": "The relaxation took 7 DFT points, and left a largest force of 0.015 eV/Å. With the faces' tails fitted, r²SCAN+rVV10's voltage across the film, as the top's barrier less the bottom's, is 1.51 V, where a plain line gives 1.03. A single point with spin ended with no moment over 0.05 µB. A finer k-mesh moves PBEsol's barriers by up to 0.023 eV (0.6% of its gap), and the voltage across the film from 1.438 to 1.451 V (by 1%).", "the_film's_bulk": {"lattice": "stress-free", "atoms_in_its_cell": 12, "that_cell's_r²SCAN+rVV10_edges_A": [5.245, 5.035, 5.057], "angles_deg": [90.0, 90.0, 90.0], "gaps_eV": {"r²SCAN+rVV10": 4.59, "PBEsol": 4.03, "LDA": 3.97, "RPBE": 4.14, "TASK": 5.33, "HSE06": 5.75}, "the_polar_phase's_r²SCAN+rVV10_polarisation_across_the_film_uC_per_cm2": 54.7, "its_PBEsol_optical_permittivity": 5.22}, "the_electrodes": {"crystal": "rock-salt TiN", "face": "N-ended TiN(111)", "r²SCAN+rVV10_bulk_a_b_c_A": [4.222, 4.222, 4.222], "principal_strains_to_fit_the_film_percent": [1.4, 1.2], "atomic_planes": 11, "atoms_in_its_first_plane": {"N": 10}}, "on_switching": {"about": "The downward state is the upward one inverted. Each polarity has its own lowest interfaces, so these include any change in their bonding or registry, which a real electrode may not follow. The effective screening length is ε₀ times the barrier's change over the displacement field's, and is negative where that bonding outweighs the imperfect screening.", "either_electrode": {"electron_barrier_with_the_polarisation_pointing_away_less_towards_it_eV": {"r²SCAN+rVV10": -1.51, "PBEsol": -1.44, "LDA": -1.44, "RPBE": -1.46, "TASK": -1.59, "the_methods_agree_in_sign": "yes", "PBEsol_on_a_finer_k-mesh": -1.45}, "r²SCAN+rVV10_effective_screening_length_A": -0.092}}, "polarised_upwards": {"outcome": "It stays polar, with 126% of the bulk's polarisation across its middle.", "between_the_outermost_cation_planes_A": 17.35, "barriers_at_the_bottom_and_top_eV": {"HSE06's edges on r²SCAN+rVV10's line-up": {"for_electrons": [3.17, 4.68], "for_holes": [2.64, 1.13]}, "r²SCAN+rVV10": {"for_electrons": [2.75, 4.26], "for_holes": [1.91, 0.39]}, "PBEsol": {"for_electrons": [2.41, 3.85], "for_holes": [1.67, 0.23]}, "LDA": {"for_electrons": [2.38, 3.81], "for_holes": [1.66, 0.22]}, "RPBE": {"for_electrons": [2.46, 3.92], "for_holes": [1.73, 0.27]}, "TASK": {"for_electrons": [3.18, 4.78], "for_holes": [2.2, 0.61]}, "PBEsol_on_a_finer_k-mesh": {"for_electrons": [2.42, 3.87], "for_holes": [1.66, 0.21]}}, "upward_field_in_the_film_MV_per_cm": {"r²SCAN+rVV10": 8.7, "PBEsol": 8.3, "LDA": 8.3, "RPBE": 8.4, "TASK": 9.2}, "r²SCAN+rVV10_in_the_middle": {"upward_polarisation_of_its_structure_at_no_field_uC_per_cm2": 69.0, "upward_displacement_field_uC_per_cm2": 73.0, "strain_across_the_film_percent": -0.7}, "r²SCAN+rVV10_cation_planes_from_the_bottom": {"height_A": [0.0, 2.52, 5.05, 7.56, 10.08, 12.58, 15.03, 17.35], "cations'_offset_above_their_layer's_anions_A": [null, 0.35, 0.36, 0.36, 0.36, 0.38, 0.39, null], "that_offset_in_the_bulk_A": [0.29, 0.29, 0.29, 0.29, 0.29, 0.29, 0.29, 0.29], "states_at_the_Fermi_level_per_eV_and_cation": [0.00021, 1.1e-05, 9.4e-07, 4.5e-07, 3.5e-06, 3.2e-05, 0.00029, 0.0041], "nearest_phase_of_each_pair_of_neighbouring_layers": ["polar upwards", "polar upwards", "polar upwards", "polar upwards", "polar upwards", "polar upwards, but distorted", "polar upwards, but distorted"], "cations'_mean_Bader_charge_e": [2.62, 2.67, 2.67, 2.67, 2.67, 2.67, 2.67, 2.6]}, "r²SCAN+rVV10_interfaces": {"bottom": {"outermost_cations_to_the_electrode's_first_plane_A": 3.66, "that_plane's_buckling_A": 0.26, "outermost_non-metals'_heights_beyond_those_cations_A": {"O": [1.15, 1.25, 1.29, 1.31, 1.32, 1.37]}, "contacts_from_the_film_to_the_electrode": [{"pair": "O–Ti", "per_nm2": 8.8, "shortest_and_mean_A": [1.93, 2.05]}, {"pair": "Hf–Ti", "per_nm2": 5.0, "shortest_and_mean_A": [3.09, 3.5]}, {"pair": "Zr–Ti", "per_nm2": 6.3, "shortest_and_mean_A": [3.3, 3.71]}], "Bader_charge_of_the_electrode's_nearer_half_e_per_nm2": 2.69, "outermost_non-metals'_mean_Bader_charges_e": {"O": -1.28}, "search": "PET-MAD relaxed 192 structures, and DFT tried 4. In J/m² over the chosen one they had 0.00, 0.02, 0.00, 0.10 in r²SCAN+rVV10, roughly, and 0.00, 0.04, 0.07, 0.11 on PET-MAD."}, "top": {"outermost_cations_to_the_electrode's_first_plane_A": 2.14, "that_plane's_buckling_A": 0.13, "outermost_non-metals'_heights_beyond_those_cations_A": {"O": [-0.14, -0.12, -0.11, -0.11, -0.05, 0.53]}, "contacts_from_the_film_to_the_electrode": [{"pair": "O–Ti", "per_nm2": 1.3, "shortest_and_mean_A": [2.0, 2.0]}, {"pair": "Hf–N", "per_nm2": 6.3, "shortest_and_mean_A": [2.26, 2.56]}, {"pair": "Zr–N", "per_nm2": 7.6, "shortest_and_mean_A": [2.29, 2.59]}, {"pair": "Zr–Ti", "per_nm2": 11.4, "shortest_and_mean_A": [3.13, 3.51]}, {"pair": "Hf–Ti", "per_nm2": 11.4, "shortest_and_mean_A": [3.23, 3.54]}], "the_film_is_reconstructed_here": "Its atoms under the outermost cations lie up to 0.7 Å from the bulk's sites.", "Bader_charge_of_the_electrode's_nearer_half_e_per_nm2": -3.41, "outermost_non-metals'_mean_Bader_charges_e": {"O": -1.26}, "search": "PET-MAD relaxed 192 structures, and DFT tried 4. In J/m² over the chosen one they had 0.00, 0.02, 0.03, 0.18 in r²SCAN+rVV10, roughly, and 0.00, 0.01, 0.03, 0.10 on PET-MAD."}}, "r²SCAN+rVV10_structure": {"formula": "O96Hf24Zr24N60Ti50", "cell_A": [[5.245, 0.0, 0.0], [0.005, 15.105, 0.0], [1.284, 0.942, 34.871]], "only_these_atoms_are_printed": "those from 0.7 Å inside the outermost cations' planes to 3.7 Å outside", "atoms_x_y_z_A": "N 3.00 13.09 -3.64; N 0.40 2.33 -3.63; N 0.36 14.48 -3.62; N 0.34 5.48 -3.61; N 0.36 11.53 -3.57; N 3.03 0.99 -3.55; Ti 2.15 14.54 -2.84; Ti 4.91 3.86 -2.81; Ti 4.69 12.96 -2.65; O 3.53 14.32 -1.37; O 0.94 13.79 -1.32; O 1.00 3.98 -1.31; O 3.96 11.78 -1.29; O 3.77 3.88 -1.25; O 3.52 8.90 -1.15; Zr 2.42 2.86 -0.06; Hf 4.64 10.24 -0.06; Zr 2.45 12.78 -0.06; Hf 5.00 15.05 0.01; Hf 5.08 4.92 0.09; Zr 2.52 7.76 0.09; O 0.64 6.74 0.43; O 0.67 1.69 0.46; O 3.30 1.09 0.54; O 0.71 11.75 0.60; O 3.32 6.00 0.62; O 2.05 6.96 17.21; O 4.70 0.72 17.22; O 2.10 1.93 17.23; O 4.66 5.77 17.24; Hf 0.15 7.58 17.28; Hf 0.18 2.53 17.30; O 2.05 12.06 17.30; Zr 2.79 0.11 17.32; Zr 2.67 10.18 17.34; Hf 0.18 12.73 17.41; Zr 2.78 5.13 17.43; O 4.50 10.97 17.87; N 0.78 13.98 19.41; N 3.29 9.34 19.42; N 3.41 3.46 19.44; N 0.67 7.93 19.46; N 0.84 4.91 19.48; N 0.69 1.95 19.51; N 1.00 10.97 19.52; N 3.30 0.40 19.53; N 3.36 6.38 19.54; N 3.45 12.59 19.54; Ti 4.35 10.92 19.87; Ti 1.62 6.43 20.35; Ti 4.30 4.92 20.37; Ti 1.58 0.40 20.38; Ti 1.65 3.42 20.38; Ti 4.21 1.93 20.39; Ti 4.29 14.01 20.40; Ti 4.20 7.94 20.41; Ti 1.73 12.49 20.43; Ti 1.61 9.45 20.43"}}, "notes_on_the_results": {"doubts": ["In this stack, the bottom electrode's plane 2, counted from the film, rearranged, with atoms 0.8 Å (rms) from its crystal's sites."]}, "run_times": ["r²SCAN+rVV10 relaxation of the film's bulk crystal in VASP (12 atoms): 974 s on 32 vCPUs (AMD EPYC).", "r²SCAN+rVV10, PBEsol, LDA, RPBE, TASK band edges of the film's bulk crystal in VASP (12 atoms): 110 s on 32 vCPUs (AMD EPYC).", "HSE06 band edges of the film's bulk crystal in VASP (12 atoms): 2,856 s on 32 vCPUs (AMD EPYC).", "r²SCAN+rVV10 Berry phases and PBEsol optical permittivity of the film's bulk crystal in VASP (12 atoms): 1,084 s on 32 vCPUs (AMD EPYC).", "r²SCAN+rVV10 relaxation of an electrode's bulk crystal in VASP (8 atoms): 752 s on 16 vCPUs (AMD EPYC).", "search for an interface's structure with the learned potential PET-MAD, 2 runs (182 atoms): 984 to 1,225 s each on 32 vCPUs (AMD EPYC).", "first relaxation of a capacitor with the learned potential PET-MAD, 8 runs (218 to 254 atoms): 18 to 29 s each on 8 vCPUs (AMD EPYC, Intel Xeon).", "r²SCAN+rVV10 relaxation of a capacitor in VASP, with steps from PET-MAD, 8 runs (218 to 254 atoms): 4,741 to 11,837 s each on 32 vCPUs (AMD EPYC, Intel Xeon).", "r²SCAN+rVV10 single point of a capacitor in VASP, with Bader charges by critic2 (254 atoms): 3,697 s on 32 vCPUs (AMD EPYC).", "PBEsol, LDA, RPBE single points of a capacitor in VASP (254 atoms): 4,487 s on 32 vCPUs (AMD EPYC).", "PBEsol single point of a capacitor in VASP (254 atoms): 4,820 s on 32 vCPUs (AMD EPYC).", "r²SCAN+rVV10 single point of a capacitor with spin in VASP (254 atoms): 17,125 s on 32 vCPUs (AMD EPYC).", "TASK single point of a capacitor in VASP (254 atoms): 4,922 s on 32 vCPUs (Intel Xeon).", "r²SCAN+rVV10 band edges and Berry phase of a crystal that repeats the film's middle in VASP (12 atoms): 86 s on 32 vCPUs (AMD EPYC)."]}